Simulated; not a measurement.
{"formula": "BaPt3Ge3", "space_group": "Pm-3n", "property": "plasma frequency and Fermi velocity", "method": {"name": "r²SCAN", "program": "The DFT code and BoltzTraP2 26.3.1", "known_error": "In our tests on 28 metals, its plasma frequencies missed the measured ones by 13% in the median and were mostly too high, most of all in the magnets Fe and FeSn, at 1.7 and 2.6 times the measured."}, "notes": ["BoltzTraP2 interpolated the bands from 182 irreducible k-points. The sums over the Fermi surface are at 300 K, without spin–orbit coupling. The plasma frequency is Drude's, unscreened. All electrons are taken to have one mean free path λ, which isn't calculated. Correlations that make electrons heavier are left out."], "values": {"plasma_frequency_eV": 3.15, "rms_fermi_velocity_1e5_m_per_s": 4.35, "resistivity_times_mean_free_path_1e-16_ohm_m2": 23.6}, "structure": {"cell": {"a": 6.877}, "sites": [["Ba", "2a", 0, 0, 0], ["Pt", "6c", 0.25, 0, 0.5], ["Ge", "6d", 0.25, 0.5, 0]], "relaxed_in": "r²SCAN", "starting_structure": "a calculated one from the Alexandria database"}, "ground_state": {"method": "r²SCAN", "program": "dft", "energy_above_hull_meV_per_atom": 101, "magnetic_order": "none"}, "notes_on_the_results": {"notes": ["On their own k-mesh, these sums have 0.47 states per eV and atom at the Fermi level."]}, "run_times": {"this_property": ["r²SCAN single point with band energies, 4 runs (14 atoms, 128 k-points): from 30 s (bands at 19 k-points) to 44 s (bands at 40 k-points) on 4 vCPUs (Intel Xeon), summing to 2.5 min.", "r²SCAN single point with band energies, 6 runs (14 atoms, 128 k-points): from 19 s (bands at 85 k-points) to 47 s (bands at 320 k-points) on 16 vCPUs (Intel Xeon), summing to 3.5 min.", "BoltzTraP2, band interpolation and Boltzmann transport, 4 runs (14 atoms, 11 bands): from 4 s (19 irreducible k-points) to 7 s (85 irreducible k-points) on 4 vCPUs (AMD EPYC), summing to 21 s.", "Together these used 67 vCPU-minutes."]}}